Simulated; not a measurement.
{"formula": "CaAl2Si2", "space_group": "P6_3/mmc", "property": "relaxed structure and formation energy", "method": {"name": "r²SCAN", "program": "dft", "known_error": "On alloys and other crystals with few anions or none in our tests, it missed measured formation enthalpies by 0.05 eV per atom and volumes by 1.5% on average. Its competing phases and elements may have used any of our builds. Put on one zero, their energies agreed within 0.13 meV per atom in nine of ten, but about one magnetic run in fifty ended in another state."}, "notes": ["A learned potential took the relaxation's first steps, and DFT finished it. No distortion of lower symmetry was looked for, except any that an order of spins or orbitals brings, so the crystal may be unstable against one.", "The hull is built from a list of measured and predicted phases of these elements, in the same method. Most of those were relaxed by a learned potential and then loosely by DFT, which in a few left the potential's cell as it was.", "The states at the Fermi level are averaged over about 0.1 eV.", "The formation energy is relative to fcc Ca, fcc Al and diamond Si."], "structure": {"cell": {"a": 4.141, "c": 14.238}, "sites": [["Ca", "2b", 0, 0, 0.25], ["Al", "4f", "1/3", "2/3", 0.065], ["Si", "4f", "1/3", "2/3", 0.6161]], "relaxed_in": "r²SCAN", "before_relaxation": {"source": "a calculated one from the Alexandria database", "space_group": "P6_3/mmc", "cell": {"a": 4.173, "c": 14.072}, "sites": [["Ca", "2b", 0, 0, 0.25], ["Al", "4f", "1/3", "2/3", 0.0668], ["Si", "4f", "1/3", "2/3", 0.6172]]}}, "values": {"formation_energy_eV_per_atom": -0.321, "energy_above_hull_meV_per_atom": 35, "cohesive_energy_eV_per_atom": 4.04, "band_gap_eV": 0.0, "states_at_fermi_level_per_eV_per_atom": 0.15, "unenhanced_sommerfeld_coefficient_mJ_per_K2_per_mol_of_atoms": 0.35, "density_g_per_cm3": 2.36, "volume_Å3_per_atom": 21.14, "magnetic_order": "none", "dimensions_of_bonding": 3, "is_polar": false, "nearest_neighbours_Å": {"Al–Si": 2.5, "Ca–Si": 3.06}, "neighbours": {"Ca": "6 Si at 3.06 Å and 6 Al at 3.56 Å", "Al": "4 Si (3 at 2.50 and 1 at 2.58 Å), 3 Al at 3.02 Å and 3 Ca at 3.56 Å", "Si": "4 Al (3 at 2.50 and 1 at 2.58 Å) and 3 Ca at 3.06 Å"}, "shortest_distances_of_other_pairs_Å": {"Si–Si": 3.81}, "lowest_mixture_of_other_formulas": [{"formula": "CaAlSi2", "space_group": "P-3m1", "share_of_atoms": 0.8, "formation_energy_eV_per_atom": -0.358, "structure_is_from": "Alexandria"}, {"formula": "Al", "share_of_atoms": 0.2}], "energy_above_that_mixture_meV_per_atom": -34}, "measured": ["Measured on CaAl2Si2 (CaAl2Si2 type, P-3m1): Sommerfeld coefficient 0.104 mJ/(K²·mol of atoms) (relaxation calorimetry).", "Measured on CaAl2Si2 (CaAl2Si2 type, P-3m1): band gap 0 eV (a metal, no gap).", "Measured on CaAl2Si2 (P-3m1): volume 21.11 Å³/atom (diffraction)."], "notes_on_the_results": {"notes": ["The crystal lies 35 meV per atom above another structure of this formula, a measured one (COD 1529999) in space group P-3m1. That structure has a formation energy of −0.356 eV per atom and 21.0 Å³ per atom, and is listed with 5 atoms in its primitive cell. On its own mesh of k-points, that structure's gap is zero in r²SCAN.", "No moments survive from a start with parallel spins.", "It has no gap, as the valence and conduction bands overlap, by at least 0.38 eV."]}, "run_times": {"relaxation_and_ground_state": ["The learned potential PET-MAD, first guess at the structure, which DFT may not use (10 atoms): 18 s on 4 vCPUs (AMD EPYC).", "r²SCAN single point, 4 runs (10 atoms): from 5 s (243 k-points, light settings) to 14 s (72 k-points, spin-polarised) on 4 vCPUs (AMD EPYC), summing to 39 s.", "r²SCAN relaxation, 2 runs (10 atoms): 7 s (243 k-points, 5 steps) and 8 s (576 k-points, 4 steps) on 16 vCPUs (AMD EPYC).", "r²SCAN single point with band energies, 2 runs (10 atoms, 300 k-points): 5 s (bands at 108 k-points) and 8 s (bands at 347 k-points) on 16 vCPUs (AMD EPYC).", "r²SCAN single point with band energies (10 atoms, 300 k-points, bands at 23 k-points): 13 s on 4 vCPUs (AMD EPYC).", "Together these used 12 vCPU-minutes."]}}